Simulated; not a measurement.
{"formula": "Mg4Ag5Ga2", "space_group": "P2/m", "property": "plasma frequency and Fermi velocity", "method": {"name": "r²SCAN", "program": "The DFT code and BoltzTraP2 26.3.1", "known_error": "In our tests on 28 metals, its plasma frequencies missed the measured ones by 13% in the median and were mostly too high, most of all in the magnets Fe and FeSn, at 1.7 and 2.6 times the measured."}, "notes": ["BoltzTraP2 interpolated the bands from 5720 irreducible k-points. The sums over the Fermi surface are at 300 K, without spin–orbit coupling. The plasma frequency is Drude's, unscreened. All electrons are taken to have one mean free path λ, which isn't calculated. Correlations that make electrons heavier are left out."], "structure": {"cell": {"a": 7.15, "b": 3.075, "c": 9.109, "beta": 93.86}, "sites": [["Mg", "2m", 0.2163, 0, 0.566], ["Mg", "2m", 0.3253, 0, 0.109], ["Ag", "1b", 0, 0.5, 0], ["Ag", "2n", 0.0687, 0.5, 0.3084], ["Ag", "2n", 0.3146, 0.5, 0.8374], ["Ga", "2n", 0.4381, 0.5, 0.366]], "relaxed_in": "r²SCAN", "starting_structure": "a calculated one from the Alexandria database"}, "values": {"plasma_frequency_eV": 5.37, "rms_fermi_velocity_1e5_m_per_s": 8.66, "resistivity_times_mean_free_path_1e-16_ohm_m2": 15.7, "lowest_plasma_frequency_eV": 4.9, "highest_plasma_frequency_eV": 5.84, "resistivity_times_mean_free_path_along_best_axis_1e-16_ohm_m2": 13.9, "resistivity_times_mean_free_path_along_worst_axis_1e-16_ohm_m2": 18.1}, "ground_state": {"method": "r²SCAN", "program": "dft", "energy_above_hull_meV_per_atom": 50, "magnetic_order": "none"}, "notes_on_the_results": {"notes": ["The plasma frequency is 5.84 eV along b, 5.32 at 16° from the normal to the ab plane and 4.90 at 16° from a, with a root mean square of 5.37. On their own k-mesh, these sums have 0.27 states per eV and atom at the Fermi level.", "The resistivity times λ is 13.9 × 10⁻¹⁶ Ω m² along b, 15.8 at 16° from the normal to the ab plane and 18.1 at 16° from a, with a harmonic mean of 15.7."]}, "run_times": {"this_property": ["r²SCAN single point with band energies, 14 runs (11 atoms, 216 k-points): from 11 s (bands at 105 k-points) to 53 s (bands at 1,001 k-points) on 16 vCPUs (Intel Xeon), summing to 6.3 min.", "BoltzTraP2, band interpolation and Boltzmann transport, 4 runs (11 atoms, 5 bands): from 9 s (105 irreducible k-points) to 48 s (2,002 irreducible k-points) on 4 vCPUs (Intel Xeon), summing to 95 s.", "BoltzTraP2, band interpolation and Boltzmann transport (11 atoms, 5 bands, 5,720 irreducible k-points): 72 s on 32 vCPUs (AMD EPYC).", "Together these used 2.4 vCPU-hours."]}}